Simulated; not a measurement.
{"formula": "LiPb2BiO4", "space_group": "Pmmn", "property": "band gap", "method": {"name": "HSE06, without phonons or spin–orbit coupling, but for the values that name the coupling", "program": "dft", "known_error": "In our tests on 150 semiconductors to which it gave 1 to 4 eV, HSE06 missed the measured gap by 0.3 eV on average, and was up to about 1 eV too narrow in ionic ones."}, "notes": ["The change that spin–orbit coupling makes to the gap is from HSE06 made self-consistent with it.", "Coordinates of k are in the reciprocal axes of the conventional cell."], "structure": {"origin_choice": 2, "cell": {"a": 4.288, "b": 7.246, "c": 9.704}, "sites": [["Li", "2a", 0.25, 0.25, 0.197], ["Pb", "4e", 0.25, 0.0116, 0.6675], ["Bi", "2b", 0.25, 0.75, 0.0904], ["O", "2a", 0.25, 0.25, 0.8369], ["O", "2b", 0.25, 0.75, 0.7767], ["O", "4e", 0.25, 0.5215, 0.2264]], "relaxed_in": "r²SCAN+rVV10", "starting_structure": "a calculated one from the Alexandria database"}, "values": {"band_gap_eV": 2.63, "gap_type": "indirect", "valence_top_at": "zone-boundary point k = (0, 0, 0.5)", "conduction_bottom_at": "Γ", "least_direct_gap_eV": 2.68, "least_direct_gap_at": "Γ", "band_gap_with_spin_orbit_eV": 2.62, "least_direct_gap_with_spin_orbit_eV": 2.68}, "ground_state": {"method": "r²SCAN+rVV10", "program": "dft", "energy_above_hull_meV_per_atom": 77, "band_gap_eV": 2.08, "band_gap_with_spin_orbit_eV": 2.05, "magnetic_order": "none"}, "run_times": {"this_property": ["HSE06 single point with band energies, 2 runs (16 atoms, bands at 1 k-point): 10 s (18 k-points) and 23 s (32 k-points) on 16 vCPUs (Intel Xeon).", "HSE06+SOC single point with band energies (16 atoms, 18 k-points, bands at 1 k-point): 2.0 min on 16 vCPUs (Intel Xeon).", "Together these used 41 vCPU-minutes."]}}